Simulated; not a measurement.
{"formula": "Sr2V3O8(OH)", "space_group": "P2_1/m", "property": "electronic permittivity and Born charges", "method": {"name": "HSE06 perturbation theory, with the ions held, on the structure from r²SCAN+U (U = 1 eV on V), in its magnetic order", "program": "dft", "known_error": "In our tests of HSE06 on 15 magnetic insulators, beside four in which it gave no value or didn't finish, the electronic permittivity was typically 6% from the measured one, and no crystal's mean error was much over 10%, except in two compounds of Eu, whose values were 20 and 51% too high, but no tested crystal was molecular or hydrogen-bonded."}, "notes": ["The indices and the reflectance, at normal incidence, hold well below the gap and above the vibrations, and the polarisability is by Clausius and Mossotti's relation. A single permittivity is a mean over directions, and the single index and the reflectance follow from the mean electronic permittivity. The principal indices are listed lowest first, and the birefringence is their spread.", "Tensors have x along a and y in the plane of a and b, and a Born tensor is that of the atom at its site's listed position, with a row for each direction of the field. An element's sites are numbered in the structure's order.", "The remaining notes are on the crystal's structure and ground state.", "In our tests on oxides, the gap in r²SCAN with a U missed measured ones by 0.5 eV on average, and was about as often too wide as too narrow.", "r²SCAN+U can choose the wrong magnetic order, or give one to a crystal that really has none."], "caution": "Some of these results are doubtful; see the notes after them.", "values": {"electronic_permittivity": 3.64, "refractive_index": 1.91, "principal_refractive_indices": [1.88, 1.883, 1.96], "birefringence": 0.08, "reflectance_below_the_gap": 0.097, "electronic_polarisability_Å3_per_formula_unit": 21.2, "electronic_permittivity_tensor": [[3.58, 0, -0.1], [0, 3.53, 0], [-0.1, 0, 3.8]], "born_charges_e": [{"site": "Sr1", "mean": 2.67, "tensor": [[2.43, 0, -0.05], [0, 2.79, 0], [0.35, 0, 2.79]]}, {"site": "Sr2", "mean": 2.88, "tensor": [[2.94, 0, -0.03], [0, 2.58, 0], [-0.34, 0, 3.13]]}, {"site": "V1", "mean": 3.54, "tensor": [[3.0, 0.22, -0.22], [-0.8, 3.6, 0.86], [-0.65, 0.45, 4.04]]}, {"site": "V2", "mean": 3.82, "tensor": [[3.46, 0, -0.45], [0, 3.73, 0], [-0.07, 0, 4.26]]}, {"site": "V3", "mean": 3.78, "tensor": [[4.04, 0, 0.11], [0, 3.45, 0], [0.13, 0, 3.85]]}, {"site": "O1", "mean": -2.14, "tensor": [[-3.2, 0, -1.18], [0, -1.58, 0], [-1.13, 0, -1.64]]}, {"site": "O2", "mean": -1.78, "tensor": [[-2.28, 0, -0.86], [0, -1.02, 0], [-1.09, 0, -2.05]]}, {"site": "O3", "mean": -1.8, "tensor": [[-2.57, 0, 1.3], [0, -0.79, 0], [1.0, 0, -2.03]]}, {"site": "O4", "mean": -1.86, "tensor": [[-1.99, 0, -0.11], [0, -2.14, 0], [0.15, 0, -1.45]]}, {"site": "O5", "mean": -1.82, "tensor": [[-2.48, 0, 1.23], [0, -0.91, 0], [1.29, 0, -2.07]]}, {"site": "O6", "mean": -2.12, "tensor": [[-1.19, 0.09, 0.46], [-0.07, -2.41, 1.22], [0.48, 1.1, -2.76]]}, {"site": "O7", "mean": -1.92, "tensor": [[-1.31, -0.21, -0.1], [-0.11, -2.57, -1.04], [-0.07, -1.12, -1.89]]}, {"site": "H", "mean": 0.79, "tensor": [[1.64, 0, -0.47], [0, 0.25, 0], [-0.45, 0, 0.48]]}]}, "structure": {"cell": {"a": 7.611, "b": 6.116, "c": 8.773, "beta": 111.88}, "sites": [["Sr", "2e", 0.2628, 0.25, 0.7514], ["Sr", "2e", 0.6712, 0.25, 0.5902], ["V", "2a", 0, 0, 0], ["V", "2e", 0.0393, 0.25, 0.3407], ["V", "2e", 0.4434, 0.25, 0.1761], ["O", "2e", 0.1953, 0.25, 0.0575], ["O", "2e", 0.2705, 0.25, 0.4553], ["O", "2e", 0.5471, 0.25, 0.0375], ["O", "2e", 0.8183, 0.25, 0.9205], ["O", "2e", 0.9247, 0.25, 0.4701], ["O", "4f", 0.0144, 0.5117, 0.7801], ["O", "4f", 0.4889, 0.527, 0.7003], ["H", "2e", 0.7135, 0.25, 0.9621]], "relaxed_in": "r²SCAN+U (U = 1 eV on V)", "starting_structure": "a measured one from the Crystallography Open Database"}, "ground_state": {"method": "r²SCAN+U", "program": "dft", "energy_above_hull_meV_per_atom": 0, "magnetic_order": "antiferromagnetic"}, "notes_on_the_results": {"notes": ["The structure's stability wasn't tested in HSE06. In r²SCAN+U a vibration at Γ is imaginary, at 26i cm⁻¹."]}, "run_times": {"this_property": ["HSE06 single point (30 atoms, 18 k-points, spin-polarised): 8.3 min on 16 vCPUs (AMD EPYC).", "HSE06 DFPT permittivity and Born charges with their ground state (30 atoms, 18 k-points, further k-points of its own for the field's response, spin-polarised): 8.1 min on 32 vCPUs (AMD EPYC).", "Together these used 6.5 vCPU-hours."]}}